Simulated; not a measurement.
{"formula": "Li5Ce5Si4N12", "space_group": "P-4b2", "property": "orbital make-up of the electronic states", "method": {"name": "r²SCAN, with Löwdin's projections of the states", "program": "our DFT code", "known_error": "In our tests on 61 crystals, our DFT code and VASP agreed within 0.05 eV on a centre and 1 point on a share nine times in ten, but another choice of orbitals often changes a share by 10 to 60% of itself, and typically moves a centre by 0.1 eV, or by 0.3 for an early metal's d and 0.7 for a metal's p."}, "notes": ["Our DFT code projects the states on free atoms' orbitals, made orthogonal by Löwdin's method, and our own script averages over energy, so counts and shares are approximate.", "A shell's centre is the mean energy of the middle 80% of its filled states, over all its element's atoms, and its marks are the means around their 10% and 90% points. Its count includes its share of the bonds, so a formally empty shell has one too.", "What a shell has below the lowest energy that is counted, as in the 2s bands of N, O and F, is left out, so its count can be short.", "Energies are from the valence-band top, and states are counted down to −12 eV. A shell may have gaps between its marks, so its centre is a mean and needn't be a level. Weight in a distant band can pull a mark far out, and the centre too.", "The shares of the highest filled and the lowest empty state are means over any states that are degenerate with them. Those within 0.3 eV can differ, since a flatter band nearby can outweigh that state.", "The rest of the states lies in shells that aren't named, such as most elements' outer s, or in no orbital, as between the atoms. Most metals' empty p shells aren't projected on, so their neighbours' counts and shares take in part of that weight.", "The d shell of Ce is wide enough to take in part of the neighbours' states, so its weight in the filled states can be too high.", "These states are calculated without spin–orbit coupling, which would split Ce 4f.", "The remaining notes are on the crystal's structure and ground state.", "r²SCAN leaves the 4f electron of trivalent Ce at the Fermi level, which can make an insulator a metal. A partly filled 4f shell has several states in r²SCAN, and a calculation can end in one that is up to 0.1 eV per atom above the lowest.", "Beside the open 4f shell of trivalent Ce, Eu or Yb, the gap in r²SCAN usually opens at the 4f levels, and was 4 to 8 times too narrow in our tests on five oxides.", "r²SCAN can choose the wrong magnetic order, or give one to a crystal that really has none."], "caution": "The crystal's structure or ground state is in some doubt; see the notes after the results.", "values": {"filled_shells": {"Ce 5d": {"electrons_per_atom": 1.4, "centre_eV": -4.35, "lower_mark_eV": -6.5, "upper_mark_eV": -3.0}, "Ce 4f": {"electrons_per_atom": 1.2, "centre_eV": -0.58, "lower_mark_eV": -3.5, "upper_mark_eV": 0.0}, "Si 3p": {"electrons_per_atom": 1.1, "centre_eV": -6.29, "lower_mark_eV": -8.8, "upper_mark_eV": -4.3}, "N 2p": {"electrons_per_atom": 4.3, "centre_eV": -4.27, "lower_mark_eV": -7.2, "upper_mark_eV": -2.8}}, "shares_within_0.3_eV_of_the_valence_band_top_percent": {"Ce 4f": 96, "Ce 5d": 2, "N 2p": 2, "the rest": 1}, "shares_within_0.3_eV_of_the_conduction_band_bottom_percent": {"Ce 4f": 79, "Ce 5d": 15, "N 2p": 3, "Si 3p": 1, "the rest": 3}, "shares_of_the_highest_filled_state_percent": {"Ce 4f": 98, "Ce 5d": 1, "N 2p": 1}, "shares_of_the_lowest_empty_state_percent": {"Ce 5d": 52, "Ce 4f": 32, "N 2p": 9, "Si 3p": 1, "the rest": 6}, "other_spins_edge_below_the_valence_band_top_eV": 2.42, "other_spins_edge_above_the_conduction_band_bottom_eV": 0.24, "top_and_bottom_have_opposite_spins": false}, "structure": {"cell": {"a": 10.942, "c": 5.546}, "sites": [["Li", "2c", 0, 0.5, 0], ["Li", "8i", 0.114, 0.2929, 0.1455], ["Ce", "2d", 0, 0.5, 0.5], ["Ce", "8i", 0.1183, 0.8796, 0.2686], ["Si", "8i", 0.1104, 0.7323, 0.7625], ["N", "4g", 0.2133, 0.7133, 0], ["N", "4h", 0.1718, 0.6718, 0.5], ["N", "8i", 0.0316, 0.333, 0.8013], ["N", "8i", 0.1054, 0.8926, 0.7339]], "relaxed_in": "r²SCAN", "starting_structure": "a calculated one from the Materials Project"}, "ground_state": {"method": "r²SCAN", "program": "our DFT code", "energy_above_hull_meV_per_atom": 11, "magnetic_order": "ferromagnetic", "kind_of_order_is_decided_in_this_method": false}, "notes_on_the_results": {"notes": ["The remaining notes are on the crystal's structure and ground state.", "The magnetic order is undecided, since the lowest states are too close to rank with confidence."]}, "run_times": {"this_property": ["Our DFT code, r²SCAN single point with density of states (52 atoms, 54 k-points, 250-point k-mesh for the density of states, spin-polarised): 23 min on 16 vCPUs (AMD EPYC)."]}}